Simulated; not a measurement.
{"formula": "Y5Nb2O12", "space_group": "C2/m", "property": "electronic permittivity and Born charges", "method": {"name": "HSE06 perturbation theory, with the ions held, on the structure from r²SCAN, in its magnetic order and averaged over that order's domains", "program": "dft", "known_error": "In our tests of HSE06 on 15 magnetic insulators, beside four in which it gave no value or didn't finish, the electronic permittivity was typically 6% from the measured one, and no crystal's mean error was much over 10%, except in two compounds of Eu, whose values were 20 and 51% too high, but no tested crystal had a moment on a 4d or 5d metal."}, "notes": ["The indices and the reflectance, at normal incidence, hold well below the gap and above the vibrations, and the polarisability is by Clausius and Mossotti's relation. A single permittivity is a mean over directions, and the single index and the reflectance follow from the mean electronic permittivity. The principal indices are listed lowest first, and the birefringence is their spread.", "Tensors have x along a and y in the plane of a and b, and a Born tensor is that of the atom at its site's listed position, with a row for each direction of the field. An element's sites are numbered in the structure's order.", "The structure's stability wasn't tested in HSE06.", "The remaining notes are on the crystal's structure and ground state.", "r²SCAN can choose the wrong magnetic order, or give one to a crystal that really has none."], "caution": "Some of these results are doubtful; see the notes after them.", "structure": {"cell": {"a": 12.321, "b": 5.88, "c": 7.391, "beta": 107.57}, "sites": [["Y", "2a", 0, 0, 0], ["Y", "4i", 0.3021, 0, 0.1372], ["Y", "4i", 0.3095, 0, 0.6753], ["Nb", "4h", 0, 0.2368, 0.5], ["O", "4i", 0.0008, 0, 0.3043], ["O", "4i", 0.4993, 0, 0.6903], ["O", "8j", 0.1541, 0.2509, 0.074], ["O", "8j", 0.1652, 0.2652, 0.5846]], "relaxed_in": "r²SCAN", "starting_structure": "a calculated one from the Alexandria database"}, "values": {"electronic_permittivity": 4.74, "refractive_index": 2.18, "principal_refractive_indices": [1.945, 2.024, 2.516], "birefringence": 0.571, "reflectance_below_the_gap": 0.137, "electronic_polarisability_Å3_per_formula_unit": 33.8, "electronic_permittivity_tensor": [[4.07, 0, 0.09], [0, 6.33, 0], [0.09, 0, 3.81]], "born_charges_e": [{"site": "Y1", "mean": 4.21, "tensor": [[4.56, 0, -0.04], [0, 3.46, 0], [-0.04, 0, 4.6]]}, {"site": "Y2", "mean": 3.62, "tensor": [[3.16, 0, 0.45], [0, 3.88, 0], [0.12, 0, 3.81]]}, {"site": "Y3", "mean": 3.86, "tensor": [[4.27, 0, -0.38], [0, 3.69, 0], [-0.21, 0, 3.63]]}, {"site": "Nb", "mean": 4.88, "tensor": [[5.77, 0, 0.7], [0, 5.26, 0], [0.88, 0, 3.6]]}, {"site": "O1", "mean": -1.51, "tensor": [[-1.3, 0, 0.59], [0, -0.28, 0], [0.57, 0, -2.94]]}, {"site": "O2", "mean": -3.05, "tensor": [[-2.36, 0, -0.01], [0, -4.87, 0], [-0.05, 0, -1.9]]}, {"site": "O3", "mean": -2.45, "tensor": [[-2.35, -0.12, -0.08], [-0.23, -2.68, -0.15], [0.05, -0.1, -2.32]]}, {"site": "O4", "mean": -2.5, "tensor": [[-3.55, 0.14, -0.58], [-0.66, -2.02, -0.2], [-0.7, 0.05, -1.93]]}]}, "ground_state": {"method": "r²SCAN", "program": "dft", "energy_above_hull_meV_per_atom": 17, "magnetic_order": "antiferromagnetic"}, "notes_on_the_results": {"notes": ["Where the gap without exact exchange is narrow or closed, as it is here, HSE06's electronic permittivity can be far off.", "The remaining notes are on the crystal's structure and ground state.", "Where a spin is spread over several atoms, as here, the gap in r²SCAN was typically about half of HSE06's in our tests."]}, "run_times": {"this_property": ["HSE06 single point (38 atoms, 18 k-points, spin-polarised): 26 min on 16 vCPUs (AMD EPYC).", "HSE06 DFPT permittivity and Born charges with their ground state (38 atoms, 18 k-points, spin-polarised): 63 min on 32 vCPUs (AMD EPYC).", "Together these used 41 vCPU-hours."]}}